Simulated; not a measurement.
{"formula": "La2MgIrO6", "space_group": "P2_1/c", "property": "band gap", "method": {"name": "HSE06, without phonons or spin–orbit coupling", "program": "dft", "known_error": "In our one test on a magnet of a 4d or 5d metal HSE06's gap was about 2 eV wider than the measured one, and in 44 magnetic insulators of 3d metals it missed by 0.7 eV on average."}, "notes": ["The least direct gap is taken within one spin.", "HSE06's band edges were sought on its k-mesh, at points where the ground state's bands lie at or near their edges, and where its own levels pointed to a narrower gap. So a place that symmetry doesn't fix is usually taken from those bands, and is only rough.", "HSE06 with spin–orbit coupling isn't set up here for magnets.", "Spin–orbit coupling, which is left out, may change this gap.", "An atomic sphere holds only a third to three quarters of a 4d or 5d ion's spin.", "Coordinates of k are in the reciprocal axes of the conventional cell.", "The remaining notes are on the crystal's structure and ground state.", "The ground state's two gaps alone don't show whether spin–orbit coupling has inverted the bands.", "The magnetic orders were compared without spin–orbit coupling, which is strong on Ir, and can change which is lowest.", "r²SCAN can choose the wrong magnetic order, or give one to a crystal that really has none."], "caution": "Some of these results are doubtful; see the notes after them.", "values": {"band_gap_eV": 1.42, "gap_type": "indirect, but nearly direct", "valence_top_at": "near k = (0.5, 0.44, −0.11)", "conduction_bottom_at": "zone-boundary point k = (0.5, 0, 0)", "least_direct_gap_eV": 1.43, "least_direct_gap_at": "near k = (0.5, 0.44, 0)", "band_gap_with_spin_orbit_eV": null, "sizes_of_the_largest_moments_within_atomic_spheres_μB": {"Ir": 0.51}}, "measured": ["Measured: ordered moment 0.6 μB (for Ir, new refinement of earlier neutron powder data)."], "structure": {"cell": {"a": 5.6, "b": 5.651, "c": 9.613, "beta": 125.2}, "sites": [["La", "4e", 0.2382, 0.0419, 0.7488], ["Mg", "2a", 0, 0, 0], ["Ir", "2d", 0.5, 0, 0.5], ["O", "4e", 0.1624, 0.2111, 0.4536], ["O", "4e", 0.252, 0.7163, 0.4575], ["O", "4e", 0.3342, 0.0167, 0.253]], "relaxed_in": "r²SCAN", "starting_structure": "a calculated one from the Materials Project"}, "ground_state": {"method": "r²SCAN", "program": "dft", "energy_above_hull_meV_per_atom": 0, "band_gap_eV": 0.14, "band_gap_with_spin_orbit_eV": 0.15, "magnetic_order": "ferromagnetic"}, "notes_on_the_results": {"notes": ["Both edges belong to the minority spin.", "HSE06 can hold up moments and open a false gap in a compound of a 4d or 5d metal that is really a metal, as many ruthenates and molybdates are."]}, "run_times": {"this_property": ["HSE06 single point with band energies, 3 runs (20 atoms, 36 k-points, spin-polarised): from 7.7 min (bands at 16 k-points) to 13 min (bands at 17 k-points) on 16 vCPUs, summing to 31 min."]}}